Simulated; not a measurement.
{"formula": "CsMnHP3O10", "space_group": "C2", "property": "electric field gradients and quadrupole couplings", "method": {"name": "r²SCAN+U (U = 1.7 eV on Mn)", "program": "dft", "known_error": "In our tests on 74 crystals, none a known magnet or with a U, 83 quadrupole couplings lay typically 10% from the measured ones, but small ones can be far off, and in four salts with nearly degenerate d orbitals Fe's Mössbauer splittings were mostly 1.6 to 3 times too large."}, "notes": ["The gradients are for atoms at rest. Vzz is the tensor's principal value of largest size. A coupling is the size of eQVzz/h, for the isotope's tabulated quadrupole moment Q (Stone, IAEA, INDC(NDS)-0833, 2021). A site's number counts its element's sites in the structure's order.", "The gradients are those of the magnetic state, whose order, uneven filling of the orbitals or slight distortion can give a site a gradient or an asymmetry that the structure's symmetry forbids. Where it makes a site's atoms differ, the largest is given. An NQR line leaves out the hyperfine field of that order, which would split it.", "Our tests had no ²H. Where water or a CH₃, NH₃ or NH₄ group turns, a measured coupling is an average, and can be far smaller.", "The remaining notes are on the crystal's structure and ground state.", "In our tests on oxides, the gap in r²SCAN with a U missed measured ones by 0.5 eV on average, and was about as often too wide as too narrow.", "r²SCAN+U can choose the wrong magnetic order, or give one to a crystal that really has none."], "caution": "The crystal's structure or ground state is in some doubt; see the notes after the results.", "values": {"sites": {"Cs": {"Vzz_1e21_V_per_m2": 7.09, "asymmetry": 0.32, "isotope": "133Cs", "quadrupole_coupling_size_MHz": 0.588, "highest_NQR_line_MHz": 0.125}, "Mn": {"Vzz_1e21_V_per_m2": -5.56, "asymmetry": 0.1, "Vzz_axis": "at 90° to its shortest bond (to O)", "isotope": "55Mn", "quadrupole_coupling_size_MHz": 44.3, "highest_NQR_line_MHz": 13.3}, "H": {"Vzz_1e21_V_per_m2": 0.53, "asymmetry": 0.15, "isotope": "2H", "quadrupole_coupling_size_MHz": 0.037, "highest_NQR_line_MHz": 0.029}, "P1": {"Vzz_1e21_V_per_m2": -7.27, "asymmetry": 0.55}, "P2": {"Vzz_1e21_V_per_m2": 5.27, "asymmetry": 0.18}, "O1": {"Vzz_1e21_V_per_m2": 9.17, "asymmetry": 0.59, "isotope": "17O", "quadrupole_coupling_size_MHz": 5.67, "highest_NQR_line_MHz": 1.61}, "O2": {"Vzz_1e21_V_per_m2": 8.48, "asymmetry": 0.22, "isotope": "17O", "quadrupole_coupling_size_MHz": 5.25, "highest_NQR_line_MHz": 1.56}, "O3": {"Vzz_1e21_V_per_m2": 12.9, "asymmetry": 0.46, "isotope": "17O", "quadrupole_coupling_size_MHz": 8.0, "highest_NQR_line_MHz": 2.31}, "O4": {"Vzz_1e21_V_per_m2": 10.5, "asymmetry": 0.21, "isotope": "17O", "quadrupole_coupling_size_MHz": 6.47, "highest_NQR_line_MHz": 1.93}, "O5": {"Vzz_1e21_V_per_m2": 9.96, "asymmetry": 0.52, "isotope": "17O", "quadrupole_coupling_size_MHz": 6.17, "highest_NQR_line_MHz": 1.77}}}, "structure": {"cell": {"a": 8.998, "b": 8.678, "c": 6.55, "beta": 113.43}, "sites": [["Cs", "2a", 0, 0, 0], ["Mn", "2b", 0, 0.6671, 0.5], ["H", "2b", 0, 0.2516, 0.5], ["P", "2a", 0, 0.5675, 0], ["P", "4c", 0.177, 0.3836, 0.3931], ["O", "4c", 0.0532, 0.2563, 0.359], ["O", "4c", 0.0653, 0.6553, 0.8584], ["O", "4c", 0.1414, 0.4526, 0.1493], ["O", "4c", 0.1492, 0.8314, 0.5204], ["O", "4c", 0.1634, 0.5139, 0.5408]], "relaxed_in": "r²SCAN+U (U = 1.7 eV on Mn)", "starting_structure": "a measured one from the Crystallography Open Database"}, "ground_state": {"method": "r²SCAN+U", "program": "dft", "energy_above_hull_meV_per_atom": 0, "magnetic_order": "antiferromagnetic"}, "notes_on_the_results": {"notes": ["By Löwdin's projections, Mn's d orbitals hold 4.91 electrons, and dxy + dx²−y² − (dxz + dyz)/2 − dz² is −0.47, with z along the axis of Vzz. These counts move charge from anions to cations, so they compare only between sites with like neighbours, and to about 0.03 electron. A positive imbalance makes Vzz more positive, but uneven p orbitals, which aren't counted, often outweigh it.", "The remaining notes are on the crystal's structure and ground state.", "The electrons with a U may settle in several states, and this is the lowest that a search found in this cell."]}, "run_times": {"this_property": ["r²SCAN+U single point with electric field gradients (32 atoms, 96 k-points, spin-polarised): 36 s on 16 vCPUs (AMD EPYC).", "r²SCAN+U single point (32 atoms, 96 k-points, spin-polarised): 61 s on 16 vCPUs (Intel Xeon).", "Together these used 26 vCPU-minutes."]}}